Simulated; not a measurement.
{"material": "amorphous SiO₂/largely crystalline HfO₂ with an oxide layer of 50% Rb and 50% Ta", "family": "dipole layers between amorphous silica and largely crystalline hafnia", "design": {"dopant": "Rb", "codopant": "Ta", "share": 50}, "added_cations_1e14_per_cm2": {"Rb": 3.63, "Ta": 3.63}, "method": "Learned potentials made this structure. NEP89 quenched the two films, and PET-MAD relaxed them, and then, with every mass set to 25 u, melted the middle of the stack at 5000 K, held it at 3200 K for 4.5 ps, cooled it to 1400 K in 9 ps and then to 100 K, and relaxed it. r²SCAN at 500 eV (PAW, Γ point, dipole correction) then relaxed it for up to 12 steps, towards 0.12 eV/Å. Atoms tagged 0 stayed where the potentials put them, and those tagged 2 moved as one body. The undoped stacks' and crystalline oxides' values were calculated beforehand in the DFT code, with the same PAW files. A threshold shift is the vacuum step of a blank, which is the same stack with a layer of HfO₂, less this stack's.", "check_against_measurements": "This method missed its check: for six elements, differences between mean shifts were 0.32 V off, where 0.25 was allowed and predicting no change gives 0.44. That supports a large change's direction, and not its size. The other quantities are unchecked. No measured shift was compared for Rb.", "limits": "There is no silicon channel, gate metal or fixed charge, and the layer was put at the interface by hand. The potentials have no explicit long-range electrostatics. PET-MAD's energies favour large dipoles more than r²SCAN's do, so it probably exaggerates differences between layers. The slab's free faces can set its gap. The melt's height is fixed by an assumed volume for each oxide, which the added thickness mostly repeats.", "note": "This is one small glass. Its step scatters from glass to glass by 0.6 to 1.2 V, depending on the layer, so only the mean of many is a prediction. A state's shares are as the DFT code divides it among the atoms, and another division would give other shares.", "zero_of_the_shifts": "The blank only adds HfO₂ to HfO₂, which should shift nothing, yet its vacuum step lies 0.26 ± 0.05 V from that of the stack with no layer, for an unknown cause. So the zero of these shifts is unsure by about that much, and those from the blank were mostly more negative than the measured ones.", "threshold_shift_of_all_cells_V": {"mean": -1.18, "standard_error": 0.084, "cells": 128, "mean_from_the_stack_with_no_layer": -0.916}, "r2SCAN": {"vacuum_step_hafnia_less_silica_eV": -0.322, "slab_gap_eV": 3.883, "highest_filled_state_shares": {"O": 0.95, "Si": 0.0, "Hf": 0.05, "Rb": 0.0, "Ta": 0.0}, "lowest_empty_state_shares": {"O": 0.37, "Si": 0.01, "Hf": 0.03, "Rb": 0.01, "Ta": 0.59}, "threshold_shift_V": -1.502, "largest_force_left_eV_per_angstrom": 0.216, "dopants": {"Rb": {"effective_coordination_number": 5.6, "oxygen_bond_angstrom": 2.954, "share_of_its_oxygens_on_Si": 0.3, "share_of_its_oxygens_on_Hf": 0.61}, "Ta": {"effective_coordination_number": 4.38, "oxygen_bond_angstrom": 1.894, "share_of_its_oxygens_on_Si": 0.12, "share_of_its_oxygens_on_Hf": 0.62}}, "Si_O_Si_bridges": 47, "oxygens_on_one_Si": 3, "O_O_bonds": 0}, "structure_from_the_learned_potentials": {"cell_angstrom": [10.5, 10.5, 30.0], "elements": "O Si O O O O O O Si Si O O O Si O O O Si O O Si O O O Si Si O Si Si Si Si O O O O O O Si Si O Si O Si O O O O O Si Si O O O Si O O O Si O O Si O Si O O Si Si O O O O O Hf O O O Hf O O O O O O O O O Hf O Hf O O O O O O O Hf O O O O O Hf O Hf O O O Hf O Hf Hf Hf O O O Hf O Hf Hf O O O Hf Hf O Hf O Hf O O Hf O O O Hf O Hf Hf Hf O Hf O O O O O O Rb O O O Ta Rb O O O O O Ta Rb Rb Ta Ta", "tags": "11000011000111110101000110110001100010001001010111000100100101010110100021211122221122221212212211122111121222221212111121122122212211111212211111111111111111111111", "positions_angstrom": [[0.639, 4.363, 12.044], [0.792, 1.125, 9.5], [7.84, 9.416, 5.869], [8.157, 5.403, 7.658], [1.144, 0.239, 6.116], [3.814, 4.537, 5.856], [7.064, 8.709, 10.395], [6.729, 0.831, 9.936], [5.002, 1.686, 6.391], [2.759, 5.348, 6.819], [5.724, 2.92, 5.646], [4.804, 4.764, 12.48], [4.657, 9.641, 10.278], [4.362, 9.123, 11.797], [8.927, 4.914, 12.922], [4.093, 7.496, 11.885], [7.448, 3.324, 9.167], [9.807, 5.285, 11.625], [1.737, 1.59, 8.238], [3.185, 9.969, 12.439], [8.158, 5.497, 6.031], [0.932, 2.723, 5.918], [3.029, 6.828, 6.238], [9.249, 5.002, 10.112], [9.99, 8.391, 11.926], [9.995, 9.21, 8.921], [9.806, 8.598, 10.357], [1.448, 3.072, 11.451], [6.322, 9.556, 6.435], [4.019, 7.942, 6.853], [8.679, 4.283, 8.709], [5.028, 5.42, 10.217], [10.373, 6.802, 11.976], [1.177, 5.092, 6.718], [6.14, 9.698, 8.053], [0.122, 8.522, 5.873], [1.612, 1.854, 12.503], [4.744, 5.787, 8.715], [5.435, 4.437, 6.1], [9.903, 0.354, 8.971], [5.029, 6.398, 12.685], [5.652, 0.36, 5.775], [0.051, 3.935, 6.496], [4.702, 6.516, 14.248], [9.838, 3.474, 7.89], [5.302, 2.856, 10.522], [8.956, 8.503, 7.909], [1.498, 0.213, 10.647], [1.679, 0.163, 12.389], [6.233, 2.25, 9.311], [4.578, 7.365, 8.29], [5.369, 8.294, 6.021], [9.338, 4.465, 5.542], [7.03, 8.369, 11.99], [8.583, 6.984, 5.631], [2.973, 9.179, 6.762], [0.5, 2.556, 10.24], [1.333, 9.26, 6.72], [5.412, 1.902, 7.937], [2.896, 3.669, 10.987], [9.041, 8.372, 6.287], [5.823, 9.312, 12.596], [1.845, 1.586, 6.618], [6.576, 6.838, 12.35], [5.596, 4.886, 7.662], [4.433, 4.112, 11.031], [6.146, 9.833, 9.641], [3.397, 1.702, 6.209], [0.488, 9.46, 12.588], [3.217, 5.222, 8.402], [0.969, 8.95, 8.276], [6.674, 5.241, 5.401], [6.469, 7.761, 24.172], [1.682, 7.878, 18.453], [10.425, 6.023, 24.546], [3.979, 6.042, 20.807], [5.577, 0.672, 17.072], [9.184, 2.441, 20.969], [2.367, 9.519, 24.593], [5.172, 9.51, 24.542], [2.686, 4.263, 22.769], [10.466, 4.274, 22.582], [7.045, 7.954, 19.438], [6.636, 4.711, 18.624], [2.368, 6.013, 24.587], [7.942, 0.764, 22.781], [6.468, 0.762, 24.169], [7.614, 9.515, 24.599], [5.264, 4.278, 20.428], [10.473, 0.766, 22.585], [9.274, 5.86, 20.934], [10.418, 2.526, 24.536], [2.692, 0.764, 22.778], [0.448, 8.892, 16.179], [5.223, 7.756, 22.584], [7.944, 7.768, 22.788], [5.356, 7.617, 20.513], [4.415, 0.473, 18.676], [1.861, 5.947, 16.934], [5.215, 4.26, 22.576], [2.362, 2.518, 24.588], [4.097, 4.26, 18.772], [5.24, 0.97, 20.521], [9.193, 9.691, 20.766], [2.905, 9.452, 19.028], [10.474, 7.78, 22.593], [4.696, 2.45, 16.361], [7.938, 4.27, 22.776], [3.806, 6.013, 23.059], [7.609, 2.515, 24.587], [9.056, 6.018, 23.072], [1.218, 4.267, 24.166], [8.081, 2.437, 19.167], [5.221, 0.757, 22.581], [4.357, 9.509, 20.842], [5.171, 6.006, 24.538], [8.069, 6.038, 19.438], [9.4, 0.875, 18.699], [0.101, 4.163, 20.462], [2.999, 6.002, 18.742], [5.167, 2.514, 24.535], [10.112, 3.217, 15.23], [6.534, 5.918, 20.794], [1.224, 7.768, 24.176], [1.219, 0.767, 24.17], [4.347, 10.135, 15.77], [3.808, 9.514, 23.064], [7.614, 6.012, 24.597], [9.052, 2.519, 23.062], [6.516, 2.691, 20.415], [10.424, 9.526, 24.556], [3.802, 2.514, 23.058], [4.072, 2.544, 20.966], [1.651, 10.117, 20.286], [7.192, 9.962, 17.13], [10.458, 4.791, 14.394], [6.955, 0.398, 19.659], [6.464, 4.263, 24.164], [8.228, 9.567, 18.961], [9.06, 9.519, 23.076], [2.692, 7.766, 22.781], [0.088, 0.778, 20.48], [6.866, 2.291, 17.522], [1.052, 2.483, 20.008], [6.65, 4.548, 15.718], [4.187, 7.741, 18.852], [10.051, 6.25, 15.703], [2.062, 4.978, 14.404], [9.483, 0.629, 15.539], [2.641, 7.912, 15.207], [2.183, 10.422, 17.358], [8.502, 8.612, 12.627], [5.642, 3.964, 17.055], [1.822, 2.784, 17.33], [1.436, 5.324, 19.647], [9.241, 7.487, 18.197], [1.734, 0.234, 14.27], [4.351, 5.555, 16.707], [9.17, 4.185, 18.949], [0.326, 7.344, 17.113], [6.998, 3.09, 13.506], [7.08, 7.355, 15.7], [2.491, 9.77, 15.634], [3.145, 6.112, 15.366]]}, "structure_after_r2SCAN": {"cell_angstrom": [10.5, 10.5, 30.0], "elements": "O Si O O O O O O Si Si O O O Si O O O Si O O Si O O O Si Si O Si Si Si Si O O O O O O Si Si O Si O Si O O O O O Si Si O O O Si O O O Si O O Si O Si O O Si Si O O O O O Hf O O O Hf O O O O O O O O O Hf O Hf O O O O O O O Hf O O O O O Hf O Hf O O O Hf O Hf Hf Hf O O O Hf O Hf Hf O O O Hf Hf O Hf O Hf O O Hf O O O Hf O Hf Hf Hf O Hf O O O O O O Rb O O O Ta Rb O O O O O Ta Rb Rb Ta Ta", "tags": "11000011000111110101000110110001100010001001010111000100100101010110100021211122221122221212212211122111121222221212111121122122212211111212211111111111111111111111", "positions_angstrom": [[0.605, 4.363, 12.012], [0.786, 1.128, 9.503], [7.84, 9.416, 5.869], [8.157, 5.403, 7.658], [1.144, 0.239, 6.116], [3.814, 4.537, 5.856], [6.988, 8.675, 10.387], [6.726, 0.829, 9.935], [5.002, 1.686, 6.391], [2.759, 5.348, 6.819], [5.724, 2.92, 5.646], [4.742, 4.776, 12.474], [4.612, 9.69, 10.249], [4.299, 9.128, 11.754], [8.84, 4.823, 12.859], [4.052, 7.497, 11.782], [7.448, 3.324, 9.167], [9.764, 5.267, 11.618], [1.737, 1.59, 8.238], [3.131, 9.955, 12.428], [8.158, 5.497, 6.031], [0.932, 2.723, 5.918], [3.029, 6.828, 6.238], [9.237, 5.011, 10.089], [9.918, 8.378, 11.908], [9.995, 9.21, 8.921], [9.761, 8.558, 10.329], [1.436, 3.079, 11.436], [6.322, 9.556, 6.435], [4.019, 7.942, 6.853], [8.679, 4.283, 8.709], [5.044, 5.406, 10.204], [10.277, 6.787, 11.994], [1.177, 5.092, 6.718], [6.14, 9.698, 8.053], [0.122, 8.522, 5.873], [1.612, 1.863, 12.475], [4.744, 5.787, 8.715], [5.435, 4.437, 6.1], [9.903, 0.354, 8.971], [4.916, 6.416, 12.694], [5.652, 0.36, 5.775], [0.051, 3.935, 6.496], [4.482, 6.594, 14.213], [9.838, 3.474, 7.89], [5.288, 2.858, 10.515], [8.956, 8.503, 7.909], [1.472, 0.211, 10.641], [1.623, 0.16, 12.406], [6.228, 2.251, 9.314], [4.578, 7.365, 8.29], [5.369, 8.294, 6.021], [9.338, 4.465, 5.542], [6.952, 8.355, 11.99], [8.583, 6.984, 5.631], [2.973, 9.179, 6.762], [0.488, 2.564, 10.221], [1.333, 9.26, 6.72], [5.412, 1.902, 7.937], [2.876, 3.684, 10.947], [9.041, 8.372, 6.287], [5.754, 9.325, 12.564], [1.845, 1.586, 6.618], [6.486, 6.844, 12.411], [5.596, 4.886, 7.662], [4.414, 4.12, 11.025], [6.114, 9.836, 9.641], [3.397, 1.702, 6.209], [0.425, 9.446, 12.527], [3.217, 5.222, 8.402], [0.969, 8.95, 8.276], [6.674, 5.241, 5.401], [5.905, 7.706, 24.168], [1.145, 7.821, 18.551], [9.861, 5.968, 24.541], [3.426, 6.013, 20.856], [5.342, 0.52, 17.259], [8.621, 2.416, 20.95], [1.803, 9.464, 24.588], [4.608, 9.456, 24.537], [2.122, 4.209, 22.764], [9.902, 4.22, 22.578], [6.57, 7.895, 19.494], [6.271, 4.473, 18.517], [1.804, 5.958, 24.582], [7.377, 0.71, 22.777], [5.903, 0.707, 24.164], [7.049, 9.46, 24.594], [4.707, 4.168, 20.388], [9.908, 0.711, 22.581], [8.687, 5.793, 20.926], [9.854, 2.471, 24.532], [2.127, 0.709, 22.773], [0.011, 8.613, 16.086], [4.658, 7.701, 22.579], [7.38, 7.714, 22.783], [4.853, 7.56, 20.517], [3.81, 0.467, 18.677], [1.716, 5.991, 16.941], [4.651, 4.206, 22.571], [1.797, 2.463, 24.583], [3.56, 4.355, 18.785], [4.677, 0.889, 20.497], [8.604, 9.674, 20.777], [2.401, 9.416, 19.022], [9.91, 7.725, 22.588], [4.417, 2.274, 16.454], [7.374, 4.215, 22.771], [3.242, 5.958, 23.054], [7.045, 2.46, 24.583], [8.492, 5.964, 23.067], [0.654, 4.212, 24.161], [7.61, 2.464, 19.112], [4.657, 0.702, 22.576], [3.801, 9.444, 20.843], [4.607, 5.952, 24.533], [7.574, 5.969, 19.388], [8.882, 0.822, 18.731], [-0.434, 4.101, 20.487], [2.446, 6.014, 18.933], [4.602, 2.459, 24.53], [10.026, 2.967, 15.037], [5.958, 5.802, 20.648], [0.66, 7.714, 24.171], [0.654, 0.713, 24.166], [4.098, 10.066, 15.876], [3.243, 9.459, 23.06], [7.05, 5.957, 24.592], [8.487, 2.464, 23.058], [5.953, 2.562, 20.281], [9.859, 9.472, 24.552], [3.238, 2.46, 23.053], [3.527, 2.471, 20.941], [1.108, 10.11, 20.224], [6.895, 9.74, 17.042], [10.295, 4.633, 14.384], [6.257, 0.251, 19.331], [5.9, 4.208, 24.159], [7.751, 9.453, 18.923], [8.496, 9.464, 23.072], [2.128, 7.712, 22.776], [-0.463, 0.74, 20.493], [6.704, 2.101, 17.339], [0.532, 2.441, 20.055], [6.526, 4.22, 15.466], [3.705, 7.717, 18.855], [9.78, 5.9, 15.842], [1.87, 4.938, 14.395], [9.214, 0.548, 15.785], [2.422, 7.87, 15.19], [1.713, 10.248, 17.255], [8.428, 8.611, 12.599], [5.485, 3.787, 16.831], [1.684, 2.648, 17.459], [0.801, 5.33, 19.634], [8.75, 7.39, 18.16], [1.599, 0.205, 14.209], [4.233, 5.264, 16.471], [8.739, 4.148, 18.907], [-0.074, 7.188, 17.146], [7.02, 2.783, 13.286], [7.014, 7.171, 15.522], [2.308, 9.703, 15.586], [2.945, 6.048, 15.373]]}, "run_times": ["melt and quench of 2 cells with the learned potential PET-MAD, 64 runs (164 atoms): 2,657 to 6,683 s each on 4 vCPUs (AMD EPYC, Intel Xeon).", "r²SCAN relaxation, 128 runs (164 atoms): 102 to 1,099 s each on 16 vCPUs (AMD EPYC, Intel Xeon).", "HSE06 single point, 4 runs (164 atoms): 450 to 1,037 s each on 16 vCPUs (AMD EPYC, Intel Xeon)."]}